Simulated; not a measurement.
{"formula": "HgGeSe", "space_group": "P2_1/m", "property": "orbital make-up of the electronic states", "method": {"name": "r²SCAN+rVV10, with Löwdin's projections of the states", "program": "our DFT code", "known_error": "In our tests on 61 crystals, our DFT code and VASP agreed within 0.05 eV on a centre and 1 point on a share nine times in ten, but another choice of orbitals often changes a share by 10 to 60% of itself, and typically moves a centre by 0.1 eV, or by 0.3 for an early metal's d and 0.7 for a metal's p."}, "notes": ["Our DFT code projects the states on free atoms' orbitals, made orthogonal by Löwdin's method, and our own script averages over energy, so counts and shares are approximate.", "A shell's centre is the mean energy of the middle 80% of its filled states, over all its element's atoms, and its marks are the means around their 10% and 90% points. Its count includes its share of the bonds, so a formally empty shell has one too.", "Energies are from the Fermi level, and states are counted down to −17 eV. A shell may have gaps between its marks, so its centre is a mean and needn't be a level. Weight in a distant band can pull a mark far out, and the centre too.", "Densities of states are of both spins, and are converged to about 5%, except beside narrow peaks and in dips. Those at the Fermi level are averaged over about 0.1 eV, so beside a steep edge they take in its tail.", "These states are calculated without spin–orbit coupling, which would split Hg 5d and Se 4p."], "caution": "Some of these results are doubtful; see the notes after them.", "values": {"filled_shells": {"Hg 5d": {"electrons_per_atom": 10.0, "centre_eV": -7.32, "lower_mark_eV": -8.3, "upper_mark_eV": -6.5}, "Ge 4s": {"electrons_per_atom": 1.9, "centre_eV": -7.62, "lower_mark_eV": -11.3, "upper_mark_eV": -1.6}, "Ge 4p": {"electrons_per_atom": 2.1, "centre_eV": null, "lower_mark_eV": null, "upper_mark_eV": -1.6}, "Se 4p": {"electrons_per_atom": 4.4, "centre_eV": -3.65, "lower_mark_eV": -7.7, "upper_mark_eV": -1.4}}, "states_at_the_fermi_level_per_eV_per_atom": 0.092, "mean_states_per_eV_per_atom_in_ranges_from_the_fermi_level": {"−1.5 to 0 eV": 0.27, "−0.3 to 0 eV": 0.094, "0 to 0.3 eV": 0.11, "0 to 1.5 eV": 0.31}, "shares_at_the_fermi_level_percent": {"Ge 4p": 12, "Se 4p": 9, "Ge 4s": 3, "Hg 5d": 2, "the rest": 74}, "states_at_the_fermi_level_per_eV_per_atom_of_its_element": {"Hg 5d": 0.004, "Ge 4s": 0.009, "Ge 4p": 0.033, "Se 4p": 0.025}}, "structure": {"cell": {"a": 4.224, "b": 3.904, "c": 8.849, "beta": 89.88}, "sites": [["Hg", "2e", 0.2521, 0.25, 0.474], ["Ge", "2e", 0.1779, 0.25, 0.1488], ["Se", "2e", 0.232, 0.25, 0.8503]], "relaxed_in": "r²SCAN+rVV10", "starting_structure": "a calculated one from the Alexandria database"}, "ground_state": {"method": "r²SCAN+rVV10", "program": "our DFT code", "energy_above_hull_meV_per_atom": 70, "magnetic_order": "none"}, "notes_on_the_results": {"notes": ["Part of Ge 4p lies far down, among the s bands, which pull its lower mark down to −12.1 eV, and can pull its centre too, which comes out at −4.51 eV, so neither is given as a value.", "Within 1.5 eV of the Fermi level the density of states, per eV and atom and averaged over about 0.1 eV, is highest (0.56) at the lower end of that range. Within 1.5 eV of the Fermi level it is lowest (0.086) at −0.05 eV.", "The rest of the states lies in shells that aren't named, such as most elements' outer s, or in no orbital, as between the atoms. At the Fermi level it is so large that the named shells are a poor description. Most metals' empty p shells aren't projected on, so their neighbours' counts and shares take in part of that weight.", "The remaining notes are on the crystal's structure and ground state.", "The crystal's relaxation moved far from the starting structure."]}, "run_times": {"this_property": ["Our DFT code, r²SCAN+rVV10 single point with density of states (6 atoms, 324 k-points, 2,176-point k-mesh for the density of states): 19 s on 16 vCPUs (AMD EPYC)."]}}